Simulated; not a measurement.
{"series": "Capture at the levels of S_N–v_N in wurtzite GaN", "what_changes": "the charge", "about": "These values are gathered from the members' own records, and the series may have further members that aren't given here. A pair of members is compared in the methods that have both. The methods disagree on it if two put it in opposite orders, each by more than any stated margin, and it's otherwise too close to tell if one is within that margin. Signs are counted likewise. A percentage is null where the mean size is within the margin. Agreement between methods doesn't show that they're right.", "quantities": [{"quantity": "the level above the valence band, in eV", "methods_and_checks": ["DFT, in supercells of 120 to 224 sites, with the screened hybrid HSE06, r²SCAN with 1/ε∞ of exact exchange (DD-r²SCAN), the middle-range hybrid HISS and plain r²SCAN. Each has its own band edges and its own curves, along the line between the two charges' minima. A small v is a vacancy. HSE06's levels passed their lab check, missing 55 measured ones, mostly in Si, Ge and GaN, by 0.13 eV on average (10% of the gap), while HISS's and r²SCAN's failed it. HSE06's differences within a host missed by 0.14 eV, nearly their own mean size, its only three in oxides were about 0.4 eV too shallow, and no gate oxide or silicon nitride was checked."], "members": [{"member": "(+2/+1)", "note": "Its own record has further notes.", "HSE06": 2.39, "DD-r²SCAN": 2.58, "HISS": 2.88, "r²SCAN": 1.74}, {"member": "(+1/0)", "HSE06": 2.51, "DD-r²SCAN": 2.79, "HISS": 2.96, "r²SCAN": 1.95}], "agreement": {"margin": 0.03, "all methods": {"on_each_member's_sign": {"disagree": 0}, "on_each_pair's_order": {"disagree": 0}}, "DD-r²SCAN against HSE06": {"on_each_member's_sign": {"disagree": 0}, "on_each_pair's_order": {"disagree": 0}, "mean_difference": 0.235, "mean_absolute_difference_as_percent_of_the_mean_size": 9.6, "mean_absolute_difference_in_changes_between_members_as_percent_of_their_mean_size": 75.0}, "HISS against HSE06": {"on_each_member's_sign": {"disagree": 0}, "on_each_pair's_order": {"disagree": 0}, "mean_difference": 0.47, "mean_absolute_difference_as_percent_of_the_mean_size": 19.2, "mean_absolute_difference_in_changes_between_members_as_percent_of_their_mean_size": 33.3}, "r²SCAN against HSE06": {"on_each_member's_sign": {"disagree": 0}, "on_each_pair's_order": {"disagree": 0}, "mean_difference": -0.605, "mean_absolute_difference_as_percent_of_the_mean_size": 24.7, "mean_absolute_difference_in_changes_between_members_as_percent_of_their_mean_size": 75.0}}}, {"quantity": "the mean of the two charges' relaxation energies, in eV", "methods_and_checks": ["DFT, in supercells of 120 to 224 sites, with the screened hybrid HSE06, r²SCAN with 1/ε∞ of exact exchange (DD-r²SCAN), the middle-range hybrid HISS and plain r²SCAN. Each has its own band edges and its own curves, along the line between the two charges' minima. A small v is a vacancy. These missed their lab check: 20 in HSE06, mostly in GaN, were too large by 0.17 eV on average (53% of their mean), as an offset and not a factor, though changes within a host were good to 28%."], "members": [{"member": "(+2/+1)", "note": "Its own record has further notes.", "HSE06": 0.74, "DD-r²SCAN": 0.77, "HISS": 0.83, "r²SCAN": 0.68}, {"member": "(+1/0)", "HSE06": 0.7, "DD-r²SCAN": 0.74, "HISS": 0.81, "r²SCAN": 0.65}], "agreement": {"margin": 0.03, "all methods": {"on_each_member's_sign": {"disagree": 0}, "on_each_pair's_order": {"agree": 0, "disagree": 0}}, "DD-r²SCAN against HSE06": {"on_each_member's_sign": {"disagree": 0}, "on_each_pair's_order": {"agree": 0, "disagree": 0}, "mean_difference": 0.035, "mean_absolute_difference_as_percent_of_the_mean_size": 4.9, "mean_absolute_difference_in_changes_between_members_as_percent_of_their_mean_size": 25.0}, "HISS against HSE06": {"on_each_member's_sign": {"disagree": 0}, "on_each_pair's_order": {"agree": 0, "disagree": 0}, "mean_difference": 0.1, "mean_absolute_difference_as_percent_of_the_mean_size": 13.9, "mean_absolute_difference_in_changes_between_members_as_percent_of_their_mean_size": 50.0}, "r²SCAN against HSE06": {"on_each_member's_sign": {"disagree": 0}, "on_each_pair's_order": {"agree": 0, "disagree": 0}, "mean_difference": -0.055, "mean_absolute_difference_as_percent_of_the_mean_size": 7.6, "mean_absolute_difference_in_changes_between_members_as_percent_of_their_mean_size": 25.0}}}, {"quantity": "the classical barrier to capturing an electron, in eV, where the level is in the gap and the curves give one under 2.5", "methods_and_checks": ["DFT, in supercells of 120 to 224 sites, with the screened hybrid HSE06, r²SCAN with 1/ε∞ of exact exchange (DD-r²SCAN), the middle-range hybrid HISS and plain r²SCAN. Each has its own band edges and its own curves, along the line between the two charges' minima. A small v is a vacancy. These missed their lab check: half of 16 in HSE06 were 0.12 to 2.3 eV where the measured activation energy is under 0.09, so a high one doesn't show that the real capture is slow."], "members": [{"member": "(+2/+1)", "note": "Its own record has further notes. HSE06's, DD-r²SCAN's and HISS's rest on an extended curve.", "HSE06": 0.01, "DD-r²SCAN": 0.05, "HISS": 0.05, "r²SCAN": 0.0}, {"member": "(+1/0)", "HSE06": 0.0, "DD-r²SCAN": 0.01, "HISS": 0.03, "r²SCAN": 0.02}], "agreement": {"margin": 0.03, "all methods": {"on_each_member's_sign": {"agree": 0, "disagree": 0}, "on_each_pair's_order": {"agree": 0, "disagree": 0}}, "DD-r²SCAN against HSE06": {"on_each_member's_sign": {"agree": 0, "disagree": 0}, "on_each_pair's_order": {"agree": 0, "disagree": 0}, "mean_difference": 0.025, "mean_absolute_difference_as_percent_of_the_mean_size": null, "mean_absolute_difference_in_changes_between_members_as_percent_of_their_mean_size": null}, "HISS against HSE06": {"on_each_member's_sign": {"agree": 0, "disagree": 0}, "on_each_pair's_order": {"agree": 0, "disagree": 0}, "mean_difference": 0.035, "mean_absolute_difference_as_percent_of_the_mean_size": null, "mean_absolute_difference_in_changes_between_members_as_percent_of_their_mean_size": null}, "r²SCAN against HSE06": {"on_each_member's_sign": {"agree": 0, "disagree": 0}, "on_each_pair's_order": {"agree": 0, "disagree": 0}, "mean_difference": 0.005, "mean_absolute_difference_as_percent_of_the_mean_size": null, "mean_absolute_difference_in_changes_between_members_as_percent_of_their_mean_size": null}}}, {"quantity": "the classical barrier to capturing a hole, in eV, where the level is in the gap and the curves give one under 2.5", "methods_and_checks": ["DFT, in supercells of 120 to 224 sites, with the screened hybrid HSE06, r²SCAN with 1/ε∞ of exact exchange (DD-r²SCAN), the middle-range hybrid HISS and plain r²SCAN. Each has its own band edges and its own curves, along the line between the two charges' minima. A small v is a vacancy. These missed their lab check: half of 16 in HSE06 were 0.12 to 2.3 eV where the measured activation energy is under 0.09, so a high one doesn't show that the real capture is slow."], "members": [{"member": "(+2/+1)", "note": "Its own record has further notes."}, {"member": "(+1/0)"}]}]}